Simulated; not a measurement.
{"formula": "KUO3I", "space_group": "P2_1/m", "property": "refractive index and optical absorption", "method": {"name": "r²SCAN by independent particles, moved to HSE06's gap, without excitons, local fields, phonons or spin–orbit coupling", "program": "dft", "known_error": "In our tests on 54 crystals with direct gaps over 1.2 eV, it missed the refractive index measured below the gap by 3% on average, while Abbe numbers were about a quarter too high, and absorption near the edge was often only half the measured."}, "notes": ["The onsets share the error of HSE06's gap. In our three tests on gaps that end in an empty f level, HSE06 without spin–orbit coupling lay 0 to 1.1 eV above the measured optical gap.", "The remaining notes are on the crystal's structure and ground state.", "Where empty 5f levels set the gap, that in r²SCAN can be far narrower than a hybrid functional's, and we haven't tested it against measurement.", "With spin–orbit coupling a gap in r²SCAN is usually too narrow, so it needn't be nearer the real one than the gap without."], "caution": "Some of these results are doubtful; see the notes after them.", "values": {"refractive_index_at_long_wavelengths": 2.02, "electronic_permittivity": 4.06, "refractive_index_at_589_nm": 2.17, "refractive_index_at_589_nm_by_polarisation": {"at 18° from a": 1.95, "at 28° from c": 2.24, "along b": 2.31}, "birefringence_at_long_wavelengths": 0.179, "birefringence_at_589_nm": 0.359, "abbe_number": null, "onset_of_direct_absorption_at_1_per_μm_eV": 2.62, "onset_above_band_gap_eV": 0.06, "onset_of_direct_absorption_at_10_per_μm_eV": 2.74, "direct_absorption_at_589_nm_per_μm": 0, "efficiency_of_an_ideal_solar_cell_0.5_μm_thick_by_direct_absorption_percent": 10.2}, "structure": {"cell": {"a": 7.02, "b": 4.2, "c": 9.472, "beta": 99.76}, "sites": [["K", "2e", 0.1164, 0.25, 0.2043], ["U", "2e", 0.4056, 0.25, 0.844], ["O", "2e", 0.1608, 0.25, 0.8881], ["O", "2e", 0.5408, 0.25, 0.0789], ["O", "2e", 0.6438, 0.25, 0.7929], ["I", "2e", 0.741, 0.25, 0.4172]], "relaxed_in": "r²SCAN", "starting_structure": "a calculated one, made by putting other elements into a structure from the Materials Project or the Crystallography Open Database and relaxing it with the learned potential PET-OMat"}, "ground_state": {"method": "r²SCAN", "program": "dft", "energy_above_hull_meV_per_atom": 0, "magnetic_order": "none"}, "notes_on_the_results": {"notes": ["Every transition is moved up by 1.07 eV, which makes the least direct gap 2.57 eV, as in HSE06. That is also its band gap.", "The transition across r²SCAN's least direct gap, at Γ, is forbidden or nearly so: its Kane energy 2|p|²/m is under 0.01 eV. No transition at that point up to 3.0 eV higher has a mean Kane energy of 1 eV.", "Some polarisation reaches 1 per μm at 2.62 eV, and at 3.02 eV all of them do, a spread of 0.40 eV. The first polarisation lies along b and the last at 19° from a, 90° apart.", "Up to 10 eV, the mean ε₂, smoothed by 0.1 eV, has 5 peaks, of which the lowest in energy and the most prominent are 2.7 at 3.4 eV, 2.1 at 4.4 eV, 4.9 at 8.1 eV and 5.5 at 9.1 eV.", "The mean index rises by 0.2739 from 656 to 486 nm, for an Abbe number of 4.3, which doesn't count, since the crystal absorbs at or near those wavelengths.", "Sunlight (AM1.5G) offers 5.4 mA/cm² above the band gap of 2.57 eV, of which a film 500 nm thick on a mirror, with no reflection at its front, absorbs 4.9. With only the radiative loss of a perfect absorber with that gap, a film's efficiency would be 10.2%.", "With an empty 5f shell, the real absorption can begin far under HSE06's gap. UO₃'s begins about 1 eV under it (Wei et al., Chem. Sci. 16, 6744, 2025), and uranyl salts absorb from 2.5 eV (Skrodzki et al., Sci. Rep. 8, 11629, 2018), though our HSE06 gives UO₂F₂ a gap of 5.0 eV. If p, d or f levels of uranium and I form a band edge, spin–orbit coupling mixes them, which can brighten a weak or forbidden transition, though not one that parity forbids, and can shrink the spread between polarisations. r²SCAN misplaces the f levels of uranium, so the transitions from or to them are unreliable.", "Spin–orbit coupling, which is left out, narrows the least direct gap by 0.57 eV, and may move the onsets by as much. The absorption at 589 nm could then be much stronger. A solar cell's efficiency could be far from this one."]}, "run_times": {"this_property": ["HSE06 single point with band energies (12 atoms, 72 k-points, bands at 4 k-points): 4.3 min on 16 vCPUs (Intel Xeon).", "r²SCAN single point with independent-particle optics (12 atoms, 60 k-points, 30-point k-mesh for the optics, 134 bands, k·p interpolation between the k-points): 2.0 min on 4 vCPUs (Intel Xeon).", "r²SCAN single point with independent-particle optics (12 atoms, 60 k-points, 1 k-point for the optics, 42 empty bands): 27 s on 4 vCPUs (Intel Xeon).", "Together these used 78 vCPU-minutes."]}}